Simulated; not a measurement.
{"formula": "MnCoRuZn", "space_group": "F-43m", "property": "Mössbauer parameters", "of": {"nucleus": "99Ru"}, "method": {"name": "r²SCAN", "program": "dft", "known_error": "In our tests its isomer shifts missed 11 measured ones by 0.06 mm/s on average, of a range of 1.9."}, "notes": ["The parameters are for atoms at rest. Velocities are for the γ ray of 89.4 keV. The coupling is eQVzz, for the excited level's tabulated quadrupole moment Q of +231 mb (Stone, IAEA, INDC(NDS)-0833, 2021).", "The hyperfine field rests on the calculated magnetic order, leaves out its orbital and dipolar parts, which can be as large, and isn't given as a value. In our tests on two oxides, with parallel spins, it was 0.9 and 2.9 times the measured one.", "The isomer shift is against Ru metal, from the density at the nucleus by a straight line that is fitted to the measured shifts of 11 sites. Four of those are complex ions, which we calculated in salts of our own choice. We haven't compared this nucleus's calculated couplings with measured ones.", "The gradients are those of the magnetic state, whose order, uneven filling of the orbitals or slight distortion can give a site a gradient or an asymmetry that the structure's symmetry forbids.", "The remaining notes are on the crystal's structure and ground state.", "r²SCAN puts the magnetic metals Cr, Fe and Co too low in energy beside many of their compounds, so one that has been made can seem unstable, most of all where that element is among its competing phases.", "r²SCAN can give a metal moments that are too large, or that the real one lacks, and can choose the wrong order."], "caution": "The crystal's structure or ground state is in some doubt; see the notes after the results.", "structure": {"cell": {"a": 5.866}, "sites": [["Mn", "4a", 0, 0, 0], ["Co", "4c", 0.25, 0.25, 0.25], ["Ru", "4d", 0.75, 0.75, 0.75], ["Zn", "4b", 0.5, 0.5, 0.5]], "relaxed_in": "r²SCAN", "starting_structure": "a calculated one from the Open Quantum Materials Database"}, "values": {"sites": {"Ru": {"isomer_shift_mm_per_s": -0.21, "quadrupole_coupling_mm_per_s": -0.2, "Vzz_1e21_V_per_m2": -2.62, "asymmetry": 0, "Vzz_axis": "along ⟨111⟩ (along its bonds to Mn and Zn)", "contact_hyperfine_field_T": null}}}, "ground_state": {"method": "r²SCAN", "program": "dft", "energy_above_hull_meV_per_atom": 137, "magnetic_order": "antiferromagnetic"}, "notes_on_the_results": {"notes": ["At Ru the calculation gives a contact hyperfine field of size 8.8 T.", "By Löwdin's projections, Ru's d orbitals hold 7.72 electrons, and dxy + dx²−y² − (dxz + dyz)/2 − dz² is −0.01, with z along the axis of Vzz. These counts move charge from anions to cations, so they compare only between sites with like neighbours, and to about 0.03 electron. A positive imbalance makes Vzz more positive, but uneven p orbitals, which aren't counted, often outweigh it.", "The structure's symmetry would allow no gradient at Ru, but the magnetic order, or a distortion too slight to be shown, breaks that symmetry.", "The remaining notes are on the crystal's structure and ground state.", "In its magnetic order, a distortion strains the crystal by up to 0.9% and shifts atoms by up to 0.03 Å, which is averaged out in the structure that is given."]}, "run_times": {"this_property": ["r²SCAN single point with electric field gradients, 2 runs (8 atoms, spin-polarised): 55 s (4,000 k-points) and 72 s (2,048 k-points) on 16 vCPUs.", "r²SCAN single point (8 atoms, 864 k-points, spin-polarised): 1.8 min on 4 vCPUs (Intel Xeon).", "Together these used 41 vCPU-minutes."]}}